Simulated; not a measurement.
{"formula": "Ag2CdGeTe4", "space_group": "I-4", "property": "surface energy and band edges", "of": {"face": "(1 1 0)", "terminations": ["half a plane of Te, with AgCd at 0.11 Å beneath it as cut", "half a plane of Te, with AgGeTe2 at 2.15 Å beneath it as cut"]}, "method": {"name": "r²SCAN+rVV10 on a slab", "program": "dft"}, "notes": ["The cut leaves half of one plane on each side, and a face that ends in a whole plane can have very different values.", "The cut breaks 5.3 Ag–Te (2.75 to 2.80 Å), 2.7 Cd–Te (2.81 Å) and 0.9 Ge–Te (2.61 Å) bonds per nm², for the two new faces together.", "The slab's two sides differ, so its energy and stress are their means, and any pair of numbers is in the order of the terminations.", "The slab is bare and stoichiometric. A learned potential (PET-OMat) chose its cut.", "The values leave out spin–orbit coupling.", "The remaining notes are on the crystal's structure and ground state.", "The ground state's two gaps alone don't show whether spin–orbit coupling has inverted the bands.", "r²SCAN+rVV10 puts Cu's and Ag's filled d levels too high, so such a compound's gap is typically 0.6 to 1.1 eV too narrow, and can close.", "With spin–orbit coupling a gap in r²SCAN+rVV10 is usually too narrow, unless the bands are inverted, so it needn't be nearer the real one than the gap without."], "caution": "Some of these results are doubtful; see the notes after them.", "structure": {"cell": {"a": 6.387, "c": 12.422}, "sites": [["Ag", "2a", 0, 0, 0], ["Ag", "2c", 0, 0.5, 0.25], ["Cd", "2b", 0, 0, 0.5], ["Ge", "2d", 0, 0.5, 0.75], ["Te", "8g", 0.2334, 0.2579, 0.8699]], "relaxed_in": "r²SCAN+rVV10", "starting_structure": "a calculated one, made by putting other elements into a structure from the Materials Project or the Crystallography Open Database and relaxing it with the learned potential PET-OMat", "slab": {"atoms": 80, "thickness_A": 22.6, "surface_cell": {"a": 7.68, "b": 14.9, "gamma": 101.4}}}, "values": {"mean_surface_energy_J_per_m2": null, "ionisation_energy_eV": null, "electron_affinity_eV": null}, "ground_state": {"method": "r²SCAN+rVV10", "program": "dft", "energy_above_hull_meV_per_atom": 6, "magnetic_order": "none"}, "notes_on_the_results": {"notes": ["As cut, the slab seems to have an electric field inside, from a polar cut or from charge that passes between its sides, and it wasn't relaxed. Another termination of this face needn't have one. Such a field tilts a slab's levels, and makes its energy depend on its thickness. So its figures are unreliable, and none is given as a value."], "on_the_method": {"known_error": "None applies, since it gives no value."}}, "run_times": {"this_property": ["The learned potential PET-OMat, first guess at the structure, which DFT may not use (8 atoms): 11 s on 4 vCPUs (AMD EPYC).", "The learned potential PET-OMat, screening and relaxations of candidate slabs, 5 runs (at most 128 atoms): from 67 s (1 face) to 6.1 min (14 faces) on 16 vCPUs, summing to 13 min.", "r²SCAN+rVV10 single point, 37 runs: from 15 s (24 atoms, 6 k-points, cell with vacuum) to 6.6 min (80 atoms, 25 k-points, cell with vacuum) on 16 vCPUs (AMD EPYC), summing to 65 min.", "r²SCAN+rVV10 single point, 9 runs: from 22 s (8 atoms, 120 k-points) to 9.4 min (16 atoms, 432 k-points) on 4 vCPUs, summing to 27 min.", "r²SCAN+rVV10 relaxation in a fixed cell, 9 runs (cell with vacuum): from 45 s (24 atoms, 9 k-points, 6 steps) to 4.3 min (80 atoms, 6 k-points, 8 steps) on 16 vCPUs (AMD EPYC), summing to 16 min.", "HSE06 single point with band energies (8 atoms, 75 k-points, bands at 1 k-point): 27 s on 16 vCPUs (AMD EPYC).", "HSE06 single point (8 atoms, 75 k-points): 47 s on 16 vCPUs (AMD EPYC).", "r²SCAN+rVV10 single point with band energies (8 atoms, 75 k-points, bands at 1 k-point): 12 s on 4 vCPUs (AMD EPYC).", "r²SCAN+rVV10 single point with band energies, 3 runs (cell with vacuum): from 1.7 min (40 atoms, 15 k-points, bands at 17 k-points) to 5.0 min (80 atoms, 12 k-points, bands at 12 k-points) on 16 vCPUs (AMD EPYC), summing to 8.5 min.", "HSE06 single point, 3 runs (24 atoms, cell with vacuum): from 1.7 min (6 k-points) to 2.5 min (9 k-points) on 16 vCPUs (AMD EPYC), summing to 6.1 min.", "Together these used 31 vCPU-hours.", "These runs were for 10 cuts of its faces together."]}}